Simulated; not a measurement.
{"formula": "Rb3Ho3PaS8", "space_group": "R-3m", "property": "relaxed structure and formation energy", "method": {"name": "r²SCAN+rVV10", "program": "our DFT code", "known_error": "On compounds of Pa to Cm in our tests, with or without rVV10, it missed over 50 measured formation enthalpies by 0.07 to 0.08 eV per atom and 147 volumes by 2.2% on average. Its competing phases and elements may have used any of our builds. Put on one zero, their energies agreed within 0.13 meV per atom in nine of ten, but about one magnetic run in fifty ended in another state."}, "notes": ["A learned potential took the relaxation's first steps, and DFT finished it. No distortion of lower symmetry was looked for, except any that an order of spins or orbitals brings, so the crystal may be unstable against one.", "The values with spin–orbit coupling rest on a further run, with no atom moved and the spins started along c. All the others leave it out. With Pa to Cm we haven't tested the coupling's effect on the formation energy against measurement, and it can differ much between functionals and between programs.", "The hull is built from a list of measured and predicted phases of these elements, in the same method. Most of those were relaxed by a learned potential and then loosely by DFT, which in a few left the potential's cell as it was.", "A label such as S1 counts that element's sites, in the structure's order.", "Our list of phases has no other structure of this formula, so none was compared.", "Few compounds of Pa have been made, so a missing competing phase is likelier than usual.", "Ho is calculated as trivalent, with its 4f electrons held in the core, so their moment and levels are left out. Its PAW file is pslibrary's, regenerated with an added f projector that was set by agreement with VASP.", "Holding 4f in the core leaves false steps in formation energy from one lanthanide to the next. The energy above the hull mostly cancels these steps. A frozen 4f shell overstates the lanthanides' contraction. In our r²SCAN tests against measured cells, insulators' volumes were typically 2% too large with Pr or Nd and 1 to 2% too small with Dy to Tm, against 0.5% too large with Y, La or Lu.", "A partly filled 5f shell has several states in r²SCAN, and a calculation can end in one that is up to 0.1 eV per atom above the lowest, with another gap and another ranking of the magnetic orders.", "The moments on protactinium are the spins alone, without the orbital moment, which opposes the spin and is usually as large or larger. The real moments on protactinium, and their order, may be quite different, or they may vanish.", "Protactinium has no stable isotope, so this crystal is radioactive.", "Its gap is called direct or indirect in the zone of the magnetic cell, which is twice as large as the crystal's primitive cell and folds its bands. r²SCAN puts the filled 5f levels of protactinium too high and the empty ones too low, so the real gap may be much wider than r²SCAN's.", "In our tests on compounds of Th, Pa and U, spin–orbit coupling's change in the formation energy was up to 0.08 eV per atom more positive in VASP than in our DFT code.", "Its values with spin–orbit coupling are our DFT code's without it, plus the changes that VASP finds in r²SCAN, since our DFT code can't add it with our PAW files that hold 4f electrons in the core.", "r²SCAN+rVV10 can choose the wrong magnetic order, or give one to a crystal that really has none."], "caution": "Some of these results are doubtful; see the notes after them.", "structure": {"cell": {"a": 8.012, "c": 23.116}, "sites": [["Rb", "9d", 0.5, 0, 0.5], ["Ho", "9e", 0.5, 0, 0], ["Pa", "3a", 0, 0, 0], ["S", "6c", 0, 0, 0.2699], ["S", "18h", 0.1669, 0.8331, 0.0634]], "relaxed_in": "r²SCAN+rVV10", "before_relaxation": {"source": "a calculated one from the Alexandria database", "space_group": "R-3m", "cell": {"a": 8.083, "c": 23.432}, "sites": [["Rb", "9d", 0.5, 0, 0.5], ["Ho", "9e", 0.5, 0, 0], ["Pa", "3a", 0, 0, 0], ["S", "6c", 0, 0, 0.2704], ["S", "18h", 0.1658, 0.8342, 0.0623]]}}, "values": {"formation_energy_eV_per_atom": -2.123, "energy_above_hull_meV_per_atom": 11, "band_gap_eV": 0.56, "gap_is_direct": true, "least_direct_gap_eV": 0.56, "density_g_per_cm3": 4.8, "volume_Å3_per_atom": 28.56, "magnetic_order_without_4f_moments": "antiferromagnetic", "kind_of_order_is_decided_in_this_method": false, "net_moment_without_4f_moments_μB_per_formula_unit": 0.0, "formation_energy_with_spin_orbit_eV_per_atom": -2.111, "band_gap_with_spin_orbit_eV": 0.48, "dimensions_of_bonding": 3, "is_polar": false, "nearest_neighbours_Å": {"Ho–S": 2.74, "Pa–S": 2.74, "Rb–S": 3.32}, "neighbours": {"Rb": "6 S at 3.32 Å", "Ho": "6 S at 2.74 Å [HoS₆ octahedron, angles 86 to 94°]", "Pa": "6 S at 2.74 Å [PaS₆ octahedron, angles 86 to 94°]", "S1": "3 Ho at 2.74 Å and 3 Rb at 3.32 Å", "S2": "2 Ho at 2.74 Å, 1 Pa at 2.74 Å and 2 Rb at 3.32 Å"}, "lowest_mixture_of_other_formulas": [{"formula": "RbHoS2", "space_group": "R-3m", "share_of_atoms": 0.8, "formation_energy_eV_per_atom": -2.183, "structure_is_from": "the Materials Project"}, {"formula": "PaS2", "space_group": "P-62m", "share_of_atoms": 0.2, "formation_energy_eV_per_atom": -1.935, "structure_is_by_analogy": true}], "energy_above_that_mixture_meV_per_atom": 11}, "notes_on_the_results": {"notes": ["Through its 6 S, Ho shares edges with 4 Ho and 2 Pa. Through its 6 S, Pa shares edges with 6 Ho. That count leaves out Rb.", "The formation energy is relative to bcc Rb, hcp Ho (taken without spin, though weak 5d moments would lower that metal by about 20 meV per atom in r²SCAN with 4f frozen), tetragonal Pa and orthorhombic S₈.", "The magnetic order is undecided, since the lowest states are too close to rank with confidence. The spins lie 8.0 Å or more apart and hardly couple, so they would be paramagnetic at all but the lowest temperatures.", "The gap depends on the order: in r²SCAN+rVV10 and on the same k-points, another state, with a net moment of 1.0 μB per formula unit, has a gap that is 0.06 eV narrower.", "In VASP's r²SCAN, the gap with spin–orbit coupling is 0.58 eV, against 0.66 eV without it. Spin–orbit coupling changes the gap by at most a third, and on average narrows the direct gaps by under a third of the least one, so the bands are taken not to be inverted by it. Its band edges weren't searched for again with spin–orbit coupling, so its gap with that may be too wide."]}, "run_times": {"relaxation_and_ground_state": ["The learned potential PET-OMat, first guess at the structure, which DFT may not use (15 atoms): 8 s on 4 vCPUs (AMD EPYC).", "Our DFT code, r²SCAN+rVV10 single point, 4 runs (15 atoms): from 11 s (3×3×3 k-mesh, light settings) to 28 s (25 k-points, spin-polarised) on 4 vCPUs (Intel Xeon), summing to 76 s.", "Our DFT code, r²SCAN+rVV10 single point, 6 runs (spin-polarised): from 15 s (15 atoms, 108 k-points) to 63 s (30 atoms, 64 k-points) on 16 vCPUs (Intel Xeon), summing to 2.6 min.", "Our DFT code, r²SCAN+rVV10 relaxation (15 atoms, 4×4×4 k-mesh, spin-polarised, 4 steps): 25 s on 16 vCPUs (Intel Xeon).", "Our DFT code, r²SCAN+rVV10 single point with band energies, 2 runs (30 atoms, 64 k-points, spin-polarised): 31 s (bands at 5 k-points) and 2.4 min (bands at 64 k-points) on 16 vCPUs."]}}